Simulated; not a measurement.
{"property": "capture of carriers at a defect's level", "host": "α-quartz SiO₂", "formula": "SiO2", "space_group": "P3_221", "defect": "N on a site of O next to N on a site of O", "symbol": "N_O–N_O", "level": "(+1/0)", "method": "Every value is calculated by DFT, and not measured, in our plane-wave PAW DFT code. Each is under its method's name: the screened hybrid HSE06; DD-r²SCAN, which is r²SCAN with a share of 1/ε∞ = 0.417 of unscreened exact exchange; the middle-range hybrid HISS; or plain r²SCAN, whose gap is too narrow. The cell has 144 sites, on r²SCAN's lattice, with one mean-value k-point and smooth cutoffs centred on 510 eV (HSE06 and HISS) and 540 eV (DD-r²SCAN and r²SCAN). Each charge's start came from a search of many sites, shapes and spins in r²SCAN and HSE06, on an earlier build. HSE06 relaxed those starts. To find two states that a downhill path joins, one charge's structure is then given the other charge and relaxed. Each method relaxed both states at those spins, and followed each along the line through the minima, with closed shells kept unpolarised. Lower electronic states were searched for at both minima's structures, and not at the other points. The points take a looser SCF tolerance than the default, which moved a test's energy by under 0.2 meV. Where the carrier leaves its orbital on the defect, the difference of the two curves is extended as a straight line. Levels have Kumagai and Oba's correction (Phys. Rev. B 89, 195205), and count from that method's own band edges. The ions beyond the cell are added, as a second vibration that a point charge displaces, to the relaxation energies, Huang–Rhys factors, light, barriers and cross-sections. Cross-sections follow Alkauskas, Yan and Van de Walle (Phys. Rev. B 90, 075202), on each method's anharmonic curves. All take HSE06's electron–phonon coupling with the bands within 26 meV of the edge, uncorrected for the cell's charge, and a point charge's Sommerfeld factor at HSE06's harmonic mean mass. That analysis is by our own code. There is no spin–orbit coupling, dispersion term, vibrational entropy or narrowing of the gap by vibrations.", "lab_check": {"result": "This kind missed most of the marks that were set before it was compared with measurements. Only its levels passed. The figures are HSE06's, mostly for Si, Ge and GaN, and no gate oxide or silicon nitride was checked.", "levels": "Passed in HSE06 and DD-r²SCAN, and missed in the other two. 55 of 57 were found, and missed by 0.13 eV on average (10% of the gap), and by up to 0.67. DD-r²SCAN's missed by 0.13, HISS's by 0.18 and r²SCAN's by 0.28. Differences within a host missed by 0.14 eV, which is 90% of their mean size, though those over 0.2 eV had the right sign in 93% of pairs. The only three in oxides (Ga₂O₃ and ZnO) were all about 0.4 eV too shallow (34 to 71% of their depth). HSE06's gaps of GaN and AlN are 8% too narrow, and the other hybrids' 5 to 16% too wide. Oxides' gaps may be further off.", "relaxation_energies": "Missed. 20 were too large by 0.17 eV on average (53% of the measured mean), as an offset and not a factor, and the other hybrids' were larger still. In GaN about 0.07 eV of that comes from how the measured ones are defined. Changes within a host were good to 28%, and those over 0.1 eV had the right sign in 96% of pairs. Ten phonon energies were 37% too low, largely as they leave out the ions beyond the cell.", "light": "Missed. All 16 energies were too low, by 0.45 eV on average (17%; DD-r²SCAN's missed by 12% and HISS's by 11%) and by up to 1.3 in ZnO, though changes over 0.2 eV within a host all had the right sign. Ten widths in GaN were within 11% on average, but their order was unreliable.", "cross_sections": "Missed badly. 30 of 44 got a value. The 16 that release under three times their relaxation energy were off by a median factor of 10, and by up to 10⁵. The other 14 were off by a median factor of about 6,000, and by up to 10¹⁰ or more, nearly all too low, as were all 7 at attractive centres.", "barriers": "Missed. The cross-sections' own had a value for only 11, which missed by 0.02 eV on average, or as much as their size. Of the 16 classical barriers on the curves, 8 were under 0.1 eV, and the rest were 0.12 to 2.3 eV. So a high barrier or a small cross-section here doesn't show that the real capture is slow."}, "known_error": "A random sample, of 69 levels of 25 defects, was repeated in HSE06 in a cell about twice as large, at one k-point. In gaps over 2 eV the levels moved by 0.3% of the gap on average, the relaxation energies by 1.5% of their mean and the barriers by 5% of theirs. In narrower gaps those were 1.3%, 7% and 27%, the last mostly in a few cases. Cross-sections typically moved under twofold, but at worst by over 10⁵ (in Ge). By the later, fuller set of those repeats, about one in nine distances between the minima, and one in seven Huang–Rhys factors, moved by 10% or more. Searching 26 crossings in all coordinates changed their barriers by about 20% of their mean, and lowered 5 by over 0.1 eV. In a small cell, VASP's HSE06 repeated 172 sums of the two relaxation energies to 0.3% of their mean in the wider gaps, and to 0.5% in the narrower. In one more it ended in another electronic state, and was 55% higher. A barrier that rests on an extended curve is rough. Searching 61 defects again, with three times the random moves, found a lower state at 7 of their 183 stable charges (4%).", "definitions": "Q is the mass-weighted distance along the straight line from the higher charge's minimum (x = 0) to the lower's (x = 1). A charge's relaxation energy is its energy at the other's structure above its own minimum. Its phonon energy is from the cell's curvature along Q about that minimum, and its Huang–Rhys factor counts the phonons in its relaxation. A barrier on the curves is the least classical energy at which the two states meet, with the carrier at its band's edge. Tunnelling or a crossing off the line can make a real activation energy far lower, and a repulsive centre's field adds to it. Marcus's is (released − λ)²/4λ, for the mean relaxation energy λ, where the two are within twofold. A capture is inverted if it releases more than the final charge's relaxation energy. Light's energies are vertical ones, between the level and that band's edge. They're given where they lie in the gap and both charges keep the carrier on the defect, and don't show that it glows. A width is at half height, for a Gaussian. It takes one vibration along the line for all those in the cell, and so is narrower than they would give wherever soft and stiff ones both take part. A cross-section is for direct capture by many phonons alone, into one final structure, and is the coefficient over √(3kT/m), with the density-of-states mass. It leaves out capture through excited or hydrogen-like states, other vibrations, Auger capture and light, so a real one can be far larger. The carrier is taken to be in its band, though many oxides trap holes by themselves. A host's atom between the sites, with an empty site beside it, has sometimes just swung aside by about 1 Å, with its bonds whole. A small v is a vacancy.", "notes_with_values_in_HSE06_unless_they_name_another_method": ["Some of these results are doubtful; see the notes after them."], "band_gap_eV": {"HSE06": 7.82, "DD-r²SCAN": 10.58, "HISS": 8.97, "r²SCAN": 6.61}, "level_above_valence_band_eV": {"HSE06": 1.76, "DD-r²SCAN": 3.36, "HISS": 2.31, "r²SCAN": 1.0}, "distance_between_the_minima_u½Å": {"HSE06": 7.61, "DD-r²SCAN": 4.21, "HISS": 6.01, "r²SCAN": 8.85}, "longest_move_of_an_atom_Å": {"HSE06": 0.63, "DD-r²SCAN": 0.35, "HISS": 0.47, "r²SCAN": 0.75}, "part_of_each_relaxation_energy_from_ions_beyond_the_cell_eV": 0.33, "states": [{"charge": 1, "net_spin_μB": 1, "structure_in_HSE06": "One O lies between the sites, with 2 Si at 1.60 to 1.64 Å. One N lies between the sites, with 1 N at 1.38 Å and 2 Si at 1.83 Å. One N lies 0.78 Å from a 2-fold site of O, with 1 N at 1.38 Å and 2 Si at 1.83 Å. A 2-fold site of O is empty, 1.62 Å from the O, 1.50 Å from the N and 2.83 Å from the N. A 2-fold site of O is empty, 1.05 Å from the O, 3.69 Å from the N and 4.83 Å from the N. The two empty sites are 2.62 Å apart.", "relaxation_is_a_rough_one_from_an_extended_curve_in": "r²SCAN", "relaxation_energy_eV": {"HSE06": 1.39, "DD-r²SCAN": 1.44, "HISS": 1.44, "r²SCAN": 1.2}, "phonon_energy_meV": {"HSE06": 17, "DD-r²SCAN": 22, "HISS": 18, "r²SCAN": 17}, "Huang_Rhys_factor": {"HSE06": 65.0, "DD-r²SCAN": 52.0, "HISS": 65.0, "r²SCAN": 53.0}}, {"charge": 0, "net_spin_μB": 0, "structure_in_HSE06": "One O lies between the sites, with 2 Si at 1.60 to 1.61 Å. One O lies between the sites, with 2 Si at 1.60 Å. One O lies between the sites, with 2 Si at 1.61 Å. One O lies between the sites, with 2 Si at 1.61 to 1.62 Å. One N lies between the sites, with 1 N at 1.48 Å and 2 Si at 1.73 Å. One N lies 0.68 Å from a 2-fold site of O, with 1 N at 1.48 Å and 2 Si at 1.74 Å. One O lies between the sites, with 2 Si at 1.60 to 1.61 Å. One O lies between the sites, with 2 Si at 1.60 to 1.61 Å. One O lies between the sites, with 2 Si at 1.61 Å. A 2-fold site of O is empty, 1.59 Å from the O and 1.13 Å from the O. A 2-fold site of O is empty. A 2-fold site of O is empty, 3.41 Å from the O, 5.89 Å from the O and 4.03 Å from the O. A 2-fold site of O is empty, 1.16 Å from the O, 3.44 Å from the O and 6.50 Å from the O. A 2-fold site of O is empty, 1.10 Å from the O. A 2-fold site of O is empty, 5.89 Å from the O and 1.73 Å from the O. A 2-fold site of O is empty. A 2-fold site of O is empty.", "relaxation_energy_eV": {"HSE06": 1.58, "DD-r²SCAN": 1.53, "HISS": 1.65, "r²SCAN": 1.51}, "phonon_energy_meV": {"HSE06": 19, "DD-r²SCAN": 26, "HISS": 20, "r²SCAN": 19}, "Huang_Rhys_factor": {"HSE06": 70.0, "DD-r²SCAN": 49.0, "HISS": 69.0, "r²SCAN": 65.0}}], "electron_capture": {"reaction": "N_O–N_O(+1) + e⁻ → N_O–N_O(0)", "centre": "attractive", "energy_released_eV": {"HSE06": 6.06, "DD-r²SCAN": 7.22, "HISS": 6.67, "r²SCAN": 5.6}, "barrier_on_the_curves_eV": {"HSE06": "over 2.5", "DD-r²SCAN": "over 2.5", "HISS": "over 2.5", "r²SCAN": "over 2.5"}, "Marcus's_barrier_eV": {"HSE06": "over 2.5", "DD-r²SCAN": "over 2.5", "HISS": "over 2.5", "r²SCAN": "over 2.5"}, "emitted_light_eV": {"HSE06": 4.48, "DD-r²SCAN": 5.7, "HISS": 5.02, "r²SCAN": 4.1}, "its_width_at_0_K_eV": {"HSE06": 0.54, "DD-r²SCAN": 0.61, "HISS": 0.58, "r²SCAN": 0.51}, "absorbed_light_that_frees_the_carrier_eV": {"HSE06": 7.45, "DD-r²SCAN": 8.66, "HISS": 8.11}, "doubts_on_the_cross_section": "In HSE06 the capture releases over three times its relaxation energy, where one vibration gives far too little, and other routes usually take over. An attractive centre often captures much faster through its hydrogen-like states.", "direct_multiphonon_cross_section_at_300_K_cm²": {"HSE06": "under 1e-24", "HISS": "under 1e-24", "r²SCAN": "under 1e-24"}, "in_HSE06": {"coupling_eV_per_u½Å": 0.013, "coupling_taken_at": "N_O–N_O(+1)", "Sommerfeld_factor_at_300_K": 25.0}}, "hole_capture": {"reaction": "N_O–N_O(0) + h⁺ → N_O–N_O(+1)", "centre": "neutral", "energy_released_eV": {"HSE06": 1.76, "DD-r²SCAN": 3.36, "HISS": 2.31, "r²SCAN": 1.0}, "barrier_rests_on_an_extended_curve_in": "HSE06, DD-r²SCAN and r²SCAN", "barrier_on_the_curves_eV": {"HSE06": 0.04, "r²SCAN": 0.02}, "Marcus's_barrier_eV": {"HSE06": 0.01, "DD-r²SCAN": 0.6, "HISS": 0.09, "r²SCAN": 0.02}, "emitted_light_eV": {"HSE06": 0.38, "DD-r²SCAN": 1.92, "HISS": 0.87}, "its_width_at_0_K_eV": {"DD-r²SCAN": 0.6, "HISS": 0.55}, "absorbed_light_that_frees_the_carrier_eV": {"HSE06": 3.34, "DD-r²SCAN": 4.89, "HISS": 3.95, "r²SCAN": 2.51}, "no_cross_section": "No usable electron–phonon coupling was obtained."}, "agreement_between_methods": {"the_level_lies": {"in the gap's lower half": "HSE06, DD-r²SCAN, HISS and r²SCAN"}, "the_lower_barrier_on_the_curves_is": {"the hole's": "HSE06, DD-r²SCAN, HISS and r²SCAN"}, "the_electron's_capture_is": {"inverted": "HSE06, DD-r²SCAN, HISS and r²SCAN"}, "the_hole's_capture_is": {"inverted": "HSE06, DD-r²SCAN and HISS", "not inverted": "r²SCAN"}, "range_of_λ_among_the_hybrids_as_percent_of_its_mean": 4}, "atoms_in_HSE06": {"orbital_that_takes_the_carrier": "By Löwdin's projections at x = 0.5 and one k-point, which can make like atoms differ, it has 45% on N1 (mostly p) and 30% on N2 (mostly p), and 0% on the half of the atoms that is furthest from the defect.", "bonds_and_near_distances_that_change_most_Å_from_+1_to_0": ["N1–N2 1.375 → 1.476", "Si2–N1 1.829 → 1.733", "Si3–N1 1.829 → 1.734", "Si5–N2 1.825 → 1.740", "Si4–N2 1.825 → 1.740", "O5–Si5 1.598 → 1.626"], "columns": "atom | place at x = 0, in Å from the defect's middle | move to x = 1, in Å | moments at x = 0 and 1, in μB | Bader charges likewise", "nearest_atoms": ["N1 | 1.00 -0.83 -0.28 | -0.04 -0.19 -0.01 | 0.43 0.00 | -1.18 -1.59", "N2 | 2.20 -0.85 -0.94 | 0.07 -0.07 -0.01 | 0.31 0.00 | -1.25 -1.57", "O1 | -1.12 0.80 0.43 | 0.08 -0.08 0.14 | 0.02 0.00 | -1.67 -1.68", "Si1 | -1.72 2.09 1.23 | -0.01 -0.07 0.00 | 0.00 0.00 | 3.35 3.35", "Si2 | -0.57 -0.05 -0.81 | 0.12 -0.05 0.11 | 0.03 0.00 | 3.31 3.31", "Si3 | 0.82 -1.88 1.22 | 0.05 -0.14 -0.08 | 0.03 0.00 | 3.30 3.31", "Si4 | 2.56 -1.99 -2.32 | 0.07 -0.07 0.10 | 0.03 0.00 | 3.31 3.31", "Si5 | 3.60 0.15 -0.32 | -0.10 0.03 -0.07 | 0.04 0.00 | 3.30 3.30", "O2 | -2.11 3.27 0.21 | 0.06 -0.17 -0.14 | 0.00 0.00 | -1.67 -1.67", "O3 | -0.48 -1.72 2.12 | -0.09 -0.31 -0.24 | 0.00 0.00 | -1.67 -1.67", "O4 | 0.71 -3.28 0.48 | 0.51 -0.25 0.26 | 0.04 0.00 | -1.65 -1.68", "O5 | 4.65 -0.61 0.60 | -0.04 0.09 -0.05 | 0.00 0.00 | -1.68 -1.68", "O6 | 2.56 -5.06 0.41 | 0.05 -0.53 -0.34 | 0.00 0.00 | -1.67 -1.68", "O7 | 3.14 -7.60 0.46 | 0.39 -0.28 0.32 | 0.00 0.00 | -1.68 -1.68"]}, "curves_in_HSE06": {"columns": "x | Q in u½Å | the cell's energy in eV above its own minimum, of N_O–N_O(+1) | of N_O–N_O(0). Brackets mark a point that the curve leaves out, as one charge's electrons are changing their state there or before it, and a dash one that wasn't obtained.", "points": ["-0.86 | -6.58 | 2.628 | 5.670", "-0.67 | -5.12 | 1.433 | 4.115", "-0.48 | -3.64 | 0.638 | 2.928", "-0.30 | -2.30 | 0.224 | 2.142", "0.00 | 0.00 | 0.000 | 1.248", "0.17 | 1.27 | 0.046 | 0.911", "0.33 | 2.54 | 0.160 | 0.636", "0.50 | 3.81 | 0.317 | 0.401", "0.67 | 5.08 | 0.510 | 0.203", "0.83 | 6.34 | 0.751 | 0.059", "1.00 | 7.61 | (1.053) | 0.000", "1.27 | 9.67 | (1.667) | 0.211", "1.44 | 10.99 | – | 0.634", "1.63 | 12.41 | – | 1.429", "1.82 | 13.82 | – | 2.624"]}, "host_crystal": {"primitive_cell_Å": ["4.9192 0.0000 0.0000", "-2.4596 4.2602 0.0000", "0.0000 0.0000 5.4160"], "supercell_matrix": [[-2, 1, 0], [-2, -3, 0], [2, 1, 2]], "nearest_image_Å": 13, "means_over_directions_in_r²SCAN": {"optical_permittivity": 2.4, "static_permittivity": 4.5, "mean_longitudinal_optical_phonon_meV": 124}, "masses_of_one_band_and_valley_in_HSE06": {"electron": {"density_of_states": 0.49, "harmonic_mean": 0.49}, "hole": {"density_of_states": 4.2, "harmonic_mean": 3.0}}}, "notes_on_the_results": {"notes_with_values_in_HSE06_unless_they_name_another_method": ["This N_O–N_O(+1) lies 0.67 eV above the lowest that was found at that charge, and so is metastable. The level between the two charges' lowest states is at 2.43 eV from the valence band's edge.", "In N_O–N_O(+1), N has left its site.", "In N_O–N_O(0), N has left its site.", "In HSE06 the carrier changes its orbital on the defect between the minima. The curves keep to one orbital, so barriers beyond that change are less sure.", "In HSE06 and r²SCAN an atom moves by over 0.6 Å, so one straight vibration describes the change only roughly.", "In DD-r²SCAN an atom ended over 0.25 Å from its start, so the values are for another structure than HSE06's.", "A level that involves a strongly relaxed state can depend on the cell. "]}, "run_times": ["HSE06 relaxation and search for lower electronic states in our DFT code, 4 runs (144 atoms): 16 to 49 s each on one H100.", "HSE06 in our DFT code: both charges' relaxations, the points of both curves, and the searches for lower electronic states (144 atoms): 166 s on one H100.", "HSE06 relaxation of the perfect supercell, and band edges in the primitive cell, in our DFT code (144 atoms): 15 s on one H200.", "HSE06 electron–phonon couplings with the band edges in our DFT code (144 atoms): 113 s on one H100.", "DD-r²SCAN in our DFT code: both charges' relaxations, the points of both curves, and the searches for lower electronic states (144 atoms): 204 s on one H100.", "DD-r²SCAN relaxation of the perfect supercell, and band edges in the primitive cell, in our DFT code (144 atoms): 14 s on one H200.", "HISS in our DFT code: both charges' relaxations, the points of both curves, and the searches for lower electronic states (144 atoms): 201 s on one H100.", "HISS relaxation of the perfect supercell, and band edges in the primitive cell, in our DFT code (144 atoms): 24 s on one H200.", "r²SCAN in our DFT code: both charges' relaxations, the points of both curves, and the searches for lower electronic states (144 atoms): 571 s on 32 vCPUs (AMD EPYC 9755).", "r²SCAN relaxation of the perfect supercell, and band edges in the primitive cell, in our DFT code (144 atoms): 10 s on 32 vCPUs (AMD EPYC)."]}